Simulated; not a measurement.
{"formula": "RuOCl2", "space_group": "Immm", "property": "altermagnetism and spin splitting", "method": {"name": "r²SCAN+rVV10", "program": "dft", "known_error": "Its classing of a given order agreed with a second analysis for all 137 antiferromagnets in our tests, so it is as sure as the calculated order and structure."}, "notes": ["The remaining notes are on the crystal's structure and ground state.", "Without a U, the gap in r²SCAN+rVV10 of a compound with moments on an open d shell can be several times too narrow.", "r²SCAN+rVV10 can choose the wrong magnetic order, or give one to a crystal that really has none."], "caution": "The crystal's structure or ground state is in some doubt; see the notes after the results.", "values": {"is_altermagnet": false, "largest_spin_moment_within_a_sphere_μB": 0.56}, "structure": {"cell": {"a": 3.533, "b": 3.662, "c": 11.233}, "sites": [["Ru", "2a", 0, 0, 0], ["O", "2d", 0.5, 0, 0.5], ["Cl", "4j", 0.5, 0, 0.1432]], "relaxed_in": "r²SCAN+rVV10", "starting_structure": "a calculated one from the Materials Project"}, "ground_state": {"method": "r²SCAN+rVV10", "program": "dft", "energy_above_hull_meV_per_atom": 0, "magnetic_order": "antiferromagnetic"}, "notes_on_the_results": {"notes": ["In the calculated order, spins are parallel out to 3.53 Å, and opposed in all of the Ru–Ru pairs at 3.66 Å and in all at 5.09 Å. The real crystal's pattern can be another.", "It isn't an altermagnet, since a translation takes one spin's atoms to the other's, which makes the two spins' bands the same at every k-point. None of the orders that were searched is one.", "The remaining notes are on the crystal's structure and ground state.", "The ground state leaves out spin–orbit coupling, which is strong on Ru, and can change or remove the moments, and with them the order and any gap."]}}